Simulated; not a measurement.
{"formula": "CsGeBr3", "space_group": "R3m", "property": "the gap and the moments in a hybrid functional", "method": {"name": "a hybrid functional, starting from the crystal as relaxed in r²SCAN+rVV10", "program": "dft", "settings": {"hybrid": "B3LYP"}, "run_in": "B3LYP", "as_run": ["The DFT code calculated the crystal as relaxed in r²SCAN+rVV10, with no atom moved, in B3LYP, which has 20% exact exchange at every range, with parameters fitted to molecules."], "in_general": "Bands and any moments are made self-consistent in the hybrid from the ground state's magnetic order, with atoms held and without spin–orbit coupling. The less a crystal screens, the more exact exchange it needs. In our tests against 125 nonmagnetic solids' measured gaps, HSE06 was mostly nearer where PBE0 gave under 5 eV, which averaged 0.5 too wide. PBE0 was nearer above. Beyond 6.5 eV both fell short. The DFT code gives the levels and the moments, and our own scripts find the band edges among them."}, "notes": ["The DFT code calculated the crystal as relaxed in r²SCAN+rVV10, with no atom moved, in B3LYP, which has 20% exact exchange at every range, with parameters fitted to molecules."], "values": {"band_gap_by_B3LYP_in_eV": 2.04}, "structure": {"cell": {"a": 7.827, "c": 9.849}, "sites": [["Cs", "3a", 0, 0, 0], ["Ge", "3a", 0, 0, 0.4767], ["Br", "9b", 0.1606, 0.8394, 0.3423]], "relaxed_in": "r²SCAN+rVV10", "starting_structure": "a calculated one from the Materials Project"}, "notes_on_the_results": {"notes": ["Band gap (B3LYP): 2.04 eV, direct, at the zone-boundary point k = (0, 0, 1.5). r²SCAN+rVV10's own gap is 1.20 eV, and direct. Here k is in the reciprocal axes of the conventional cell."]}, "run_times": {"this_calculation": ["B3LYP single point with band energies (5 atoms, 108 k-points, bands at 1 k-point): 22 s on 16 vCPUs (AMD EPYC)."]}}